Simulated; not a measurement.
{"formula": "CaIrAl6", "space_group": "P4/mmm", "property": "Mössbauer parameters", "of": {"nucleus": "193Ir"}, "method": {"name": "r²SCAN", "program": "dft", "known_error": "These runs use's own PAW data, which differ from the ground state's."}, "notes": ["Spin–orbit coupling is left out, which can move the gradients at and beside Ir. In our tests it moved some heavy elements' by next to nothing, and Bi's in Bi₂Se₃ by over half."], "structure": {"cell": {"a": 4.216, "c": 8.663}, "sites": [["Ca", "1a", 0, 0, 0], ["Ir", "1b", 0, 0, 0.5], ["Al", "2h", 0.5, 0.5, 0.146], ["Al", "4i", 0, 0.5, 0.3397]], "relaxed_in": "r²SCAN", "starting_structure": "a calculated one from the Alexandria database"}, "values": {"sites": {"Ir": {"isomer_shift_mm_per_s": 1.17, "quadrupole_splitting_mm_per_s": 0.99, "Vzz_1e21_V_per_m2": 6.44, "asymmetry": 0, "Vzz_axis": "along c"}}}, "ground_state": {"method": "r²SCAN", "program": "dft", "energy_above_hull_meV_per_atom": 72, "magnetic_order": "none"}, "notes_on_the_results": {"notes": ["The parameters are for atoms at rest. Velocities are for the γ ray of 73 keV. The splitting has the sign of eQVzz, for the ground level's tabulated quadrupole moment Q of +751 mb (Stone, IAEA, INDC(NDS)-0833, 2021).", "At Ir, a coarser mesh of k-points changes the quadrupole splitting by 0.13 mm/s.", "By Löwdin's projections in the DFT code, Ir's d orbitals hold 8.33 electrons, and dxy + dx²−y² − (dxz + dyz)/2 − dz² is −0.02, with z along the axis of Vzz. These counts move charge from anions to cations, so they compare only between sites with like neighbours, and to about 0.03 electron. A positive imbalance makes Vzz more positive, but uneven p orbitals, which aren't counted, often outweigh it.", "The isomer shift is against Ir metal, from the density at the nucleus by a straight line that is fitted to the measured shifts of 7 sites. So few sites make the known error itself unsure, and five of them are complex ions, which we calculated in salts of our own choice."]}, "run_times": {"this_property": ["r²SCAN single point with electric field gradients (8 atoms, 2,560 k-points): 25 s on 4 vCPUs (Intel Xeon).", "r²SCAN single point with electric field gradients on a coarser k-mesh as a check (8 atoms, 1,210 k-points): 17 s on 4 vCPUs (Intel Xeon).", "r²SCAN single point (8 atoms, 576 k-points): 6 s on 4 vCPUs (AMD EPYC).", "Together these used 3.2 vCPU-minutes."]}}